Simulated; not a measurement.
{"series": "Capture at the levels of Lu_Hf–Sn_Hf in monoclinic HfO₂", "what_changes": "the charge", "about": "These values are gathered from the members' own records, and the series may have further members that aren't given here. A pair of members is compared in the methods that have both. The methods disagree on it if two put it in opposite orders, each by more than any stated margin, and it's otherwise too close to tell if one is within that margin. Signs are counted likewise. A percentage is null where the mean size is within the margin. Agreement between methods doesn't show that they're right.", "quantities": [{"quantity": "the level above the valence band, in eV", "methods_and_checks": ["DFT, in supercells of 120 to 224 sites, with the screened hybrid HSE06, r²SCAN with 1/ε∞ of exact exchange (DD-r²SCAN), the middle-range hybrid HISS and plain r²SCAN. Each has its own band edges and its own curves, along the line between the two charges' minima. A small v is a vacancy. HSE06's levels passed their lab check, missing 55 measured ones, mostly in Si, Ge and GaN, by 0.13 eV on average (10% of the gap), while HISS's and r²SCAN's failed it. HSE06's differences within a host missed by 0.14 eV, nearly their own mean size, its only three in oxides were about 0.4 eV too shallow, and no gate oxide or silicon nitride was checked."], "members": [{"member": "(+1/0)", "note": "Its own record has further notes.", "HSE06": 0.29, "DD-r²SCAN": 0.79, "HISS": 0.82}, {"member": "(0/-1)", "note": "It's outside the gap in r²SCAN.", "HSE06": 0.59, "DD-r²SCAN": 1.04, "HISS": 1.06, "r²SCAN": -0.01}, {"member": "(-1/-2)", "note": "-2 is never the stable charge. Its own record has further notes.", "HSE06": 5.04, "DD-r²SCAN": 5.61, "HISS": 5.83, "r²SCAN": 4.26}, {"member": "(-2/-3)", "note": "-2 is never the stable charge. Its own record has further notes.", "HSE06": 4.5, "DD-r²SCAN": 5.05, "HISS": 5.21, "r²SCAN": 3.79}], "agreement": {"margin": 0.03, "all methods": {"on_each_member's_sign": {"disagree": 0}, "on_each_pair's_order": {"agree": 6, "disagree": 0}}, "DD-r²SCAN against HSE06": {"on_each_member's_sign": {"agree": 4, "disagree": 0}, "on_each_pair's_order": {"agree": 6, "disagree": 0}, "mean_difference": 0.518, "mean_absolute_difference_as_percent_of_the_mean_size": 19.9, "mean_absolute_difference_in_changes_between_members_as_percent_of_their_mean_size": 2.3}, "HISS against HSE06": {"on_each_member's_sign": {"agree": 4, "disagree": 0}, "on_each_pair's_order": {"agree": 6, "disagree": 0}, "mean_difference": 0.625, "mean_absolute_difference_as_percent_of_the_mean_size": 24.0, "mean_absolute_difference_in_changes_between_members_as_percent_of_their_mean_size": 6.3}, "r²SCAN against HSE06": {"on_each_member's_sign": {"disagree": 0}, "on_each_pair's_order": {"disagree": 0}, "mean_difference": -0.697, "mean_absolute_difference_as_percent_of_the_mean_size": 20.6, "mean_absolute_difference_in_changes_between_members_as_percent_of_their_mean_size": 4.0}}}, {"quantity": "the mean of the two charges' relaxation energies, in eV", "methods_and_checks": ["DFT, in supercells of 120 to 224 sites, with the screened hybrid HSE06, r²SCAN with 1/ε∞ of exact exchange (DD-r²SCAN), the middle-range hybrid HISS and plain r²SCAN. Each has its own band edges and its own curves, along the line between the two charges' minima. A small v is a vacancy. These missed their lab check: 20 in HSE06, mostly in GaN, were too large by 0.17 eV on average (53% of their mean), as an offset and not a factor, though changes within a host were good to 28%."], "members": [{"member": "(+1/0)", "note": "Its own record has further notes. HSE06's, DD-r²SCAN's and HISS's rest on an extended curve.", "HSE06": 1.12, "DD-r²SCAN": 1.2, "HISS": 1.38}, {"member": "(0/-1)", "note": "HSE06's, DD-r²SCAN's and r²SCAN's rest on an extended curve.", "HSE06": 1.23, "DD-r²SCAN": 1.25, "HISS": 1.35}, {"member": "(-1/-2)", "note": "-2 is never the stable charge. Its own record has further notes. HSE06's, DD-r²SCAN's, HISS's and r²SCAN's rest on an extended curve.", "HSE06": 1.26, "DD-r²SCAN": 1.36, "HISS": 1.46, "r²SCAN": 1.13}, {"member": "(-2/-3)", "note": "-2 is never the stable charge. Its own record has further notes.", "HSE06": 1.15, "DD-r²SCAN": 1.21, "HISS": 1.27, "r²SCAN": 1.05}]}, {"quantity": "the classical barrier to capturing an electron, in eV, where the level is in the gap and the curves give one under 2.5", "methods_and_checks": ["DFT, in supercells of 120 to 224 sites, with the screened hybrid HSE06, r²SCAN with 1/ε∞ of exact exchange (DD-r²SCAN), the middle-range hybrid HISS and plain r²SCAN. Each has its own band edges and its own curves, along the line between the two charges' minima. A small v is a vacancy. These missed their lab check: half of 16 in HSE06 were 0.12 to 2.3 eV where the measured activation energy is under 0.09, so a high one doesn't show that the real capture is slow."], "members": [{"member": "(+1/0)", "note": "Its own record has further notes. HSE06's is over 2.5."}, {"member": "(0/-1)"}, {"member": "(-1/-2)", "note": "-2 is never the stable charge. Its own record has further notes. HSE06's, DD-r²SCAN's, HISS's and r²SCAN's rest on an extended curve.", "HSE06": 0.06, "DD-r²SCAN": 0.01, "HISS": 0.08}, {"member": "(-2/-3)", "note": "-2 is never the stable charge. Its own record has further notes.", "HSE06": 0.0, "DD-r²SCAN": 0.03, "HISS": 0.0, "r²SCAN": 0.01}]}, {"quantity": "the classical barrier to capturing a hole, in eV, where the level is in the gap and the curves give one under 2.5", "methods_and_checks": ["DFT, in supercells of 120 to 224 sites, with the screened hybrid HSE06, r²SCAN with 1/ε∞ of exact exchange (DD-r²SCAN), the middle-range hybrid HISS and plain r²SCAN. Each has its own band edges and its own curves, along the line between the two charges' minima. A small v is a vacancy. These missed their lab check: half of 16 in HSE06 were 0.12 to 2.3 eV where the measured activation energy is under 0.09, so a high one doesn't show that the real capture is slow."], "members": [{"member": "(+1/0)", "note": "Its own record has further notes. HSE06's, DD-r²SCAN's and HISS's rest on an extended curve.", "DD-r²SCAN": 0.02, "HISS": 0.05}, {"member": "(0/-1)", "note": "HSE06's and DD-r²SCAN's rest on an extended curve.", "HSE06": 0.06, "DD-r²SCAN": 0.0, "HISS": 0.01}, {"member": "(-1/-2)", "note": "-2 is never the stable charge. Its own record has further notes. HSE06's is over 2.5."}, {"member": "(-2/-3)", "note": "-2 is never the stable charge. Its own record has further notes. HSE06's is over 2.5."}]}]}